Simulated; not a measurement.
{"material": "Cmcm TiSi₂(021) on Im-3m Ir₃Ge₇(110)", "family": "joints between two conductors", "design": {"substrate": "Ir3Ge7", "film": "TiSi2 Cmcm", "fit": 1}, "method": "One abrupt interface between two stoichiometric slabs in vacuum, at 0 K, with the film strained to the substrate. Indices are on the axes of each space group's standard setting. Each crystal was relaxed beforehand in r²SCAN+rVV10 in VASP. The learned potential PET-MAD ranked its faces and endings, and with D3 chose the arrangement, and but for magnetic metals and some other magnets set the film's thinning and inner displacements and each slab's far face, which DFT holds as they are. r²SCAN+rVV10 in our DFT code (PAW, 480 eV, dipole correction) relaxed up to 6 Å on each side of the interface, and the same atoms of each slab alone, for up to three pairs of endings. The values are those of the pair with the highest work of separation less the cost of its two cuts, which is the potential's less what the bare slabs gain in DFT.", "check_against_measurements": {"summary": "The works were compared with published values for 30 pairs. The 6 pairs of solid elements, whose values rest on estimated surface energies, were 0.27 J/m² off (root mean square), but the 24 of a metal on a carbide, nitride or boride, mostly measured as liquid drops and then raised by 28% (the median by which the solid metals' calculated surface energies exceed their liquids' measured surface tensions), were 1.3 J/m² too high on average, and their differences hardly beat predicting none (1.15 against 1.26 J/m²). The work functions of 41 faces, nearly all of elements, were 0.31 eV off, and 0.11 eV too low on average. Works between other compounds, and the distance, are unchecked. About a fifth of the library was added after this comparison: most of its magnets, ordered alloys and semimetals, every crystal of over 24 atoms, and those with Pr, Nd or a noble gas.", "properties": {"work of separation": {"bar": "missed, with an error in a change of 1.18 J/m², against a bar of 0.45 and 1.44 for predicting no change", "least_change_taken_as_resolved": "1.45 J/m²"}, "contact potential": {"bar": "missed, with an error in a change of 0.41 eV, against a bar of 0.30 and 0.82 for predicting no change", "least_change_taken_as_resolved": "0.45 eV"}}}, "warnings": ["Nothing tests how far the two crystals would react in time, or whether this interface could be grown. Other faces, endings or oxygen contents can give very different values."], "substrate": {"formula": "Ir3Ge7", "space_group": "Im-3m", "lattice_lengths_A": [8.674, 8.674, 8.674], "face": "(110)", "cells_in_the_ending": 1, "outer_planes_before_relaxing": "Ge, Ir₂Ge₂ at 1.0 Å, Ge₂ at 1.5 Å (the cut goes through a plane of Ge₂, and leaves it partly filled, with Ge)", "on_the_relaxed_bare_face": "each element's outermost atom lies at a depth of 0.0 Å for Ge and 1.0 Å for Ir", "bare_work_function_eV": 4.58}, "film": {"formula": "TiSi2", "space_group": "Cmcm", "lattice_lengths_A": [3.522, 13.501, 3.563], "face": "(021)", "cells_in_the_ending": 1, "outer_planes_before_relaxing": "Si, Si at 0.4 Å, Ti₂ at 1.2 Å, Si at 1.9 Å", "on_the_relaxed_bare_face": "each element's outermost atom lies at a depth of 0.0 Å for Si and 1.0 Å for Ti", "note": "The lattice lengths are the unstrained crystal's, and the bare levels the strained film's.", "bare_work_function_eV": 4.86}, "fit": "4 cells of TiSi₂(021) on 2 of Ir₃Ge₇(110), with [11-2] along [1-1-1], in 106.4 Å² and 176 atoms; the film is strained by +3.7% and −4.6% in the plane and −0.1% along its normal", "values": {"work_of_separation_J_per_m2": 2.51, "shortest_distance_across_A": 2.33, "contact_potential_eV": 0.28}, "standard_errors": {}, "definitions": {"work_of_separation_J_per_m2": "The energy to part the interface into two relaxed slabs, with the film still strained.", "shortest_distance_across_A": "The shortest distance between an atom of the substrate and one of the film.", "contact_potential_eV": "The film's work function less the substrate's, on the bare faces that join."}, "search": ["the learned potential PET-MAD, with D3's dispersion, relaxed 30 placings of 3 pairs of endings, and has a work of separation of 2.85 J/m² for this one", "Ir₃Ge₇ ends, before relaxing and in one cell of its face, in Ge, Ir₂Ge₂ at 1.0 Å, Ge₂ at 1.5 Å (the cut goes through a plane of Ge₂, and leaves it partly filled, with Ge)", "TiSi₂ ends, before relaxing and in one cell of its face, in Si, Si at 0.4 Å, Ti₂ at 1.2 Å, Si at 1.9 Å"], "other_endings": ["in the same DFT with Ir₃Ge₇ ending in Ir₂Ge₂, Ge₂ at 1.0 Å, Ir₂Ge₂ at 2.0 Å, Ge₂ at 2.5 Å, which ranks 0.10 J/m² behind: contact potential +0.05 eV and work of separation 2.48 J/m², with a bare work function of 4.81 eV for Ir₃Ge₇ and Si–Ir nearest across (its joined cell's furthest atom, of Ge, moved 1.35 Å; less sure, for a rearranged joined cell)", "in the same DFT with Ir₃Ge₇ ending in Ge₂, Ir₂Ge₄ at 1.5 Å, which ranks 0.90 J/m² behind: contact potential +0.31 eV and work of separation 1.56 J/m², with a bare work function of 4.55 eV for Ir₃Ge₇ and Si–Ge nearest across (its joined cell's furthest atom, of Ge, moved 1.41 Å; less sure, for a rearranged joined cell and the start of a reaction or of mixing)"], "bonding": "shortest distance across 2.33 Å (Si–Ge, the film's atom first); contacts within 1.17 times their covalent radii and 0.7 Å of both atoms' shortest: Si–Ge 10.3 per nm² at 2.33–2.70 Å, Si–Ir 5.6 per nm² at 2.33–2.49 Å, Ti–Ge 9.4 per nm² at 2.60–3.25 Å, Ti–Ir 0.9 per nm² at 2.94 Å", "structure": {"cell_A": [[7.512, 0.0, 0.0], [2.504, 14.165, 0.0], [0.0, 0.0, 38.4]], "symbols": "Ge Ir Ir Ge Ge Ge Ge Ir Ir Ge Ge Ge Ge Ge Ge Ge Ge Ir Ir Ge Ge Ir Ir Ge Ge Ge Ge Ir Ir Ge Ge Ge Ge Ge Ge Ge Ge Ir Ir Ge Ge Ir Ir Ge Ge Ge Ge Ir Ir Ge Ge Ge Ge Ge Ge Ge Ge Ir Ir Ge Ge Ir Ir Ge Ge Ge Ge Ir Ir Ge Ge Ge Ge Ge Ge Ge Ge Ir Ir Ge Si Si Ti Ti Si Si Si Si Ti Ti Si Si Si Si Ti Ti Si Si Si Si Ti Ti Si Si Si Si Ti Ti Si Si Si Si Ti Ti Si Si Si Si Ti Ti Si Si Si Si Ti Ti Si Si Si Si Ti Ti Si Si Si Si Ti Ti Si Si Si Si Ti Ti Si Si Si Si Ti Ti Si Si Si Si Ti Ti Si Si Si Si Ti Ti Si Si Si Si Ti Ti Si Si Si Si Ti Ti Si Si", "substrate_atoms": 80, "positions_from_the_learned_potential_A": [[6.26, 3.55, 7.04], [8.18, 4.62, 7.96], [4.34, 2.46, 7.96], [3.2, 4.76, 7.83], [1.79, 2.28, 7.8], [6.34, 0.68, 8.19], [6.16, 6.43, 8.16], [0.8, 1.14, 10.04], [4.19, 5.94, 10.04], [7.5, 3.48, 9.96], [5.02, 3.59, 9.97], [3.34, 1.18, 9.86], [1.65, 5.9, 9.86], [6.29, 6.17, 11.42], [6.23, 0.9, 11.42], [1.69, 2.36, 12.0], [3.32, 4.72, 11.99], [4.21, 2.33, 12.03], [8.31, 4.75, 12.03], [3.76, 0.0, 13.0], [6.26, 3.54, 13.0], [5.83, 1.22, 13.98], [6.69, 5.87, 13.97], [0.84, 1.19, 14.03], [4.17, 5.9, 14.01], [1.22, 4.43, 14.58], [3.77, 2.65, 14.58], [3.28, 4.69, 16.01], [1.71, 2.38, 16.11], [5.2, 0.03, 16.16], [2.66, 0.06, 15.97], [5.81, 4.71, 16.06], [6.68, 2.41, 16.07], [3.67, 2.86, 17.81], [1.27, 4.24, 17.82], [4.23, 5.99, 18.12], [0.74, 0.98, 18.11], [6.71, 5.62, 18.22], [5.75, 1.56, 18.24], [1.33, 6.76, 18.93], [3.76, 10.63, 7.04], [5.68, 11.71, 7.96], [1.84, 9.54, 7.96], [8.21, 11.84, 7.83], [6.8, 9.37, 7.8], [3.84, 7.76, 8.19], [3.65, 13.51, 8.16], [5.81, 8.22, 10.04], [9.2, 13.02, 10.04], [5.0, 10.56, 9.96], [2.52, 10.68, 9.97], [8.35, 8.27, 9.86], [6.66, 12.98, 9.86], [3.78, 13.26, 11.42], [3.72, 7.98, 11.42], [6.7, 9.44, 12.0], [8.32, 11.8, 11.99], [1.7, 9.42, 12.03], [5.81, 11.83, 12.03], [8.76, 7.08, 13.0], [3.76, 10.62, 13.0], [3.29, 8.27, 13.96], [4.23, 12.97, 13.97], [5.84, 8.25, 14.02], [9.2, 12.99, 14.01], [6.29, 11.5, 14.55], [8.76, 9.73, 14.57], [8.38, 11.77, 16.04], [6.7, 9.48, 16.03], [2.31, 6.99, 15.96], [7.32, 7.07, 16.19], [3.44, 11.77, 16.03], [4.11, 9.38, 16.05], [8.64, 9.67, 17.73], [6.43, 11.51, 17.65], [9.64, 12.15, 18.32], [5.28, 9.23, 18.43], [4.48, 12.9, 17.99], [3.03, 8.21, 18.01], [3.77, 0.2, 18.74], [0.95, 1.24, 31.36], [4.17, 0.36, 30.97], [9.13, 13.98, 30.33], [4.62, 13.26, 30.05], [7.08, 12.6, 29.48], [0.69, 1.29, 29.04], [2.86, 0.73, 28.26], [5.72, 0.04, 27.86], [3.15, 13.61, 27.2], [6.24, 12.84, 26.91], [6.8, 1.62, 26.3], [2.22, 0.92, 25.94], [4.35, 0.36, 25.1], [9.77, 13.87, 24.76], [4.71, 13.26, 24.13], [7.79, 12.48, 23.84], [0.83, 1.27, 23.18], [3.74, 0.57, 22.77], [5.89, 0.0, 22.03], [3.8, 13.44, 21.67], [6.26, 12.85, 20.98], [7.38, 1.55, 20.78], [2.18, 1.0, 20.26], [8.36, 13.9, 19.7], [1.58, 4.78, 31.36], [4.8, 3.9, 30.97], [7.25, 3.35, 30.33], [2.74, 2.63, 30.05], [5.2, 1.98, 29.48], [1.32, 4.83, 29.04], [3.48, 4.28, 28.26], [6.35, 3.58, 27.86], [1.28, 2.99, 27.2], [4.36, 2.21, 26.91], [7.42, 5.16, 26.3], [2.84, 4.46, 25.94], [4.98, 3.91, 25.1], [7.89, 3.23, 24.74], [2.83, 2.62, 24.1], [5.9, 1.87, 23.81], [1.45, 4.81, 23.19], [4.36, 4.09, 22.75], [6.45, 3.58, 21.87], [1.94, 2.94, 21.62], [4.38, 2.22, 20.9], [8.14, 5.0, 20.69], [3.03, 4.34, 19.85], [6.27, 3.59, 19.45], [2.2, 8.32, 31.36], [5.43, 7.44, 30.97], [7.87, 6.89, 30.33], [3.36, 6.17, 30.05], [5.83, 5.52, 29.48], [1.94, 8.37, 29.04], [4.11, 7.82, 28.26], [6.98, 7.12, 27.86], [1.9, 6.53, 27.2], [4.99, 5.76, 26.91], [8.05, 8.7, 26.3], [3.47, 8.01, 25.94], [5.6, 7.45, 25.1], [8.53, 6.76, 24.75], [3.46, 6.14, 24.12], [6.53, 5.38, 23.8], [2.11, 8.31, 23.19], [5.03, 7.59, 22.8], [7.17, 7.06, 21.96], [2.6, 6.35, 21.63], [5.05, 5.72, 20.9], [8.71, 8.63, 20.77], [3.71, 7.98, 20.27], [6.63, 7.49, 19.64], [2.83, 11.86, 31.36], [6.05, 10.98, 30.97], [8.5, 10.44, 30.33], [3.99, 9.71, 30.05], [6.45, 9.06, 29.48], [2.57, 11.91, 29.04], [4.73, 11.36, 28.26], [7.6, 10.66, 27.86], [2.53, 10.07, 27.2], [5.61, 9.3, 26.91], [8.68, 12.24, 26.3], [4.1, 11.55, 25.94], [6.23, 10.99, 25.1], [9.15, 10.29, 24.76], [4.09, 9.68, 24.13], [7.17, 8.89, 23.84], [2.74, 11.86, 23.28], [5.59, 11.22, 22.82], [7.75, 10.61, 22.09], [3.2, 9.96, 21.65], [5.67, 9.37, 21.09], [9.33, 12.03, 20.93], [4.24, 11.52, 20.07], [7.46, 10.73, 19.74]], "relaxed_positions_A": [[6.26, 3.55, 7.04], [8.18, 4.62, 7.96], [4.34, 2.46, 7.96], [3.2, 4.76, 7.83], [1.79, 2.28, 7.8], [6.34, 0.68, 8.19], [6.16, 6.43, 8.16], [0.8, 1.14, 10.04], [4.19, 5.94, 10.04], [7.5, 3.48, 9.96], [5.02, 3.59, 9.97], [3.34, 1.18, 9.86], [1.65, 5.9, 9.86], [6.29, 6.17, 11.42], [6.23, 0.9, 11.42], [1.69, 2.36, 12.0], [3.32, 4.72, 11.99], [4.21, 2.33, 12.03], [8.31, 4.75, 12.03], [3.76, 0.0, 13.0], [6.26, 3.54, 13.0], [5.82, 1.22, 14.0], [6.69, 5.86, 13.99], [0.84, 1.19, 14.04], [4.16, 5.9, 14.02], [1.23, 4.42, 14.59], [3.75, 2.66, 14.59], [3.29, 4.69, 16.09], [1.69, 2.38, 16.17], [5.2, 0.03, 16.15], [2.64, 0.05, 15.98], [5.82, 4.71, 16.07], [6.67, 2.41, 16.08], [3.69, 2.85, 17.82], [1.25, 4.21, 17.89], [4.25, 6.0, 18.12], [0.73, 0.96, 18.11], [6.71, 5.64, 18.24], [5.76, 1.54, 18.26], [1.33, 6.78, 18.95], [3.76, 10.63, 7.04], [5.68, 11.71, 7.96], [1.84, 9.54, 7.96], [8.21, 11.84, 7.83], [6.8, 9.37, 7.8], [3.84, 7.76, 8.19], [3.65, 13.51, 8.16], [5.81, 8.22, 10.04], [9.2, 13.02, 10.04], [5.0, 10.56, 9.96], [2.52, 10.68, 9.97], [8.35, 8.27, 9.86], [6.66, 12.98, 9.86], [3.78, 13.26, 11.42], [3.72, 7.98, 11.42], [6.7, 9.44, 12.0], [8.32, 11.8, 11.99], [1.7, 9.42, 12.03], [5.81, 11.83, 12.03], [8.76, 7.08, 13.0], [3.76, 10.62, 13.0], [3.29, 8.27, 13.97], [4.22, 12.97, 13.98], [5.84, 8.25, 14.02], [9.19, 13.0, 14.01], [6.29, 11.5, 14.55], [8.75, 9.74, 14.56], [8.38, 11.76, 16.08], [6.7, 9.48, 16.06], [2.33, 7.01, 15.96], [7.31, 7.06, 16.17], [3.43, 11.77, 16.01], [4.1, 9.36, 16.03], [8.65, 9.66, 17.72], [6.43, 11.51, 17.65], [9.64, 12.15, 18.33], [5.3, 9.21, 18.37], [4.44, 12.88, 18.0], [3.06, 8.21, 18.03], [3.76, 0.17, 18.77], [0.91, 1.26, 31.46], [4.14, 0.38, 31.07], [9.09, 14.0, 30.43], [4.58, 13.28, 30.15], [7.04, 12.63, 29.58], [0.65, 1.31, 29.14], [2.82, 0.76, 28.36], [5.68, 0.07, 27.96], [3.12, 13.64, 27.3], [6.2, 12.86, 27.01], [6.76, 1.64, 26.4], [2.18, 0.95, 26.03], [4.31, 0.39, 25.2], [9.74, 13.88, 24.82], [4.7, 13.28, 24.21], [7.77, 12.49, 23.9], [0.82, 1.29, 23.26], [3.72, 0.61, 22.85], [5.86, 0.03, 22.07], [3.8, 13.46, 21.69], [6.26, 12.88, 21.07], [7.39, 1.53, 20.83], [2.2, 1.0, 20.29], [8.34, 13.91, 19.75], [1.54, 4.8, 31.46], [4.76, 3.92, 31.07], [7.21, 3.38, 30.43], [2.7, 2.66, 30.15], [5.16, 2.01, 29.58], [1.28, 4.86, 29.14], [3.44, 4.3, 28.36], [6.31, 3.61, 27.96], [1.24, 3.01, 27.3], [4.32, 2.24, 27.01], [7.39, 5.18, 26.4], [2.8, 4.49, 26.03], [4.94, 3.93, 25.2], [7.87, 3.25, 24.81], [2.81, 2.65, 24.19], [5.87, 1.91, 23.86], [1.45, 4.82, 23.23], [4.37, 4.1, 22.81], [6.46, 3.59, 21.9], [1.96, 2.94, 21.66], [4.4, 2.25, 20.9], [8.15, 4.99, 20.71], [3.05, 4.36, 19.89], [6.28, 3.6, 19.44], [2.16, 8.34, 31.46], [5.39, 7.46, 31.07], [7.83, 6.92, 30.43], [3.33, 6.2, 30.15], [5.79, 5.55, 29.58], [1.91, 8.4, 29.14], [4.07, 7.84, 28.36], [6.94, 7.15, 27.96], [1.86, 6.55, 27.3], [4.95, 5.78, 27.01], [8.01, 8.73, 26.4], [3.43, 8.03, 26.03], [5.56, 7.47, 25.2], [8.49, 6.78, 24.81], [3.45, 6.16, 24.18], [6.5, 5.39, 23.86], [2.1, 8.32, 23.25], [5.02, 7.61, 22.87], [7.15, 7.08, 21.99], [2.61, 6.36, 21.64], [5.07, 5.73, 20.93], [8.72, 8.63, 20.8], [3.72, 8.01, 20.28], [6.64, 7.5, 19.66], [2.79, 11.89, 31.46], [6.01, 11.0, 31.07], [8.46, 10.46, 30.43], [3.95, 9.74, 30.15], [6.42, 9.09, 29.58], [2.53, 11.94, 29.14], [4.69, 11.38, 28.36], [7.56, 10.69, 27.96], [2.49, 10.1, 27.3], [5.58, 9.32, 27.01], [8.64, 12.27, 26.4], [4.06, 11.57, 26.03], [6.19, 11.01, 25.2], [9.12, 10.31, 24.83], [4.07, 9.7, 24.2], [7.13, 8.94, 23.9], [2.73, 11.87, 23.33], [5.6, 11.22, 22.9], [7.75, 10.61, 22.11], [3.22, 9.98, 21.65], [5.68, 9.37, 21.11], [9.32, 12.05, 20.96], [4.24, 11.56, 20.1], [7.42, 10.76, 19.76]], "largest_force_eV_per_A": 0.018}, "run_times": ["structure search with the learned potential PET-MAD and D3 (176 atoms): 433 s on 16 vCPUs (AMD EPYC).", "r²SCAN+rVV10 relaxation of a slab in our DFT code, 7 runs (80 to 176 atoms): 136 to 1,142 s each on 16 vCPUs (Intel Xeon).", "r²SCAN+rVV10 single point of a slab in our DFT code, 7 runs (80 to 176 atoms): 87 to 395 s each on 16 vCPUs (AMD EPYC, Intel Xeon)."]}